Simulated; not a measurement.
{"formula": "Ba3SrGe2O8", "space_group": "P-3m1", "property": "Bader charges", "method": {"name": "r²SCAN, with Bader's analysis of the density", "program": "our DFT code", "known_error": "In our tests on over 100 crystals, our DFT code's and VASP's mean charges of an element differed by 0.01 e in the median, and by about 0.3 e at most, in perchlorates, where our DFT code's match a calculation with all the electrons."}, "notes": ["Sites are numbered by element in the order of the structure's list, and are given only where an element's atoms differ by 0.05 e or more.", "A Bader charge is not an oxidation state: in a salt it's usually smaller, and in an alloy it also counts how the atoms share the space.", "Our own script averages the atoms' charges, and gives any maximum of the density on a bond between two like atoms of a non-metal or metalloid to those atoms.", "The remaining notes are on the crystal's structure and ground state.", "The gap in r²SCAN is typically 20 to 30% too narrow, by our tests."], "values": {"mean_charges_e": {"Ba": 1.61, "Sr": 1.6, "Ge": 2.4, "O": -1.4}, "charges_of_unlike_sites_e": {"Ba1": 1.66, "Ba2": 1.58}, "mean_basin_volumes_Å3": {"Ba": 25.0, "Sr": 15.1, "Ge": 7.9, "O": 16.4}}, "structure": {"cell": {"a": 5.999, "c": 7.609}, "sites": [["Ba", "1a", 0, 0, 0], ["Ba", "2d", "1/3", "2/3", 0.3351], ["Sr", "1b", 0, 0, 0.5], ["Ge", "2d", "1/3", "2/3", 0.794], ["O", "2d", "1/3", "2/3", 0.0207], ["O", "6i", 0.1771, 0.8229, 0.7026]], "relaxed_in": "r²SCAN", "starting_structure": "a calculated one from the Alexandria database"}, "ground_state": {"method": "r²SCAN", "program": "our DFT code", "energy_above_hull_meV_per_atom": 36, "magnetic_order": "none"}, "run_times": {"this_property": ["Our DFT code, r²SCAN single point with Bader charges (14 atoms, 240 k-points): 17 s on 4 vCPUs (AMD EPYC)."]}}